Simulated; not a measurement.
{"series": "Si on In in InAs", "what_changes": "the dopant's concentration, and with it the shape of its ordered array", "about": "These values are gathered from the members' own records, and the series may have further members that aren't given here. A pair of members is compared in the methods that have both. The methods disagree on it if two put it in opposite orders, each by more than any stated margin, and it's otherwise too close to tell if one is within that margin. Signs are counted likewise. A percentage is null where the mean size is within the margin. Agreement between methods doesn't show that they're right.", "quantities": [{"quantity": "free electrons for each dopant, with holes negative", "methods_and_checks": ["Plane-wave PAW calculations in VASP 6.6.1 (our patched build) of ordered supercells with the undoped lattice, on r²SCAN's structures (with rVV10 in a layered host), with no spin–orbit coupling. Our own script unfolds their bands onto the host's."], "members": [{"member": "1.56% of the In sites (2.8×10²⁰ cm⁻³)", "note": "In r²SCAN, TASK and LAK its effect on the Fermi level is uncertain.", "r²SCAN": 1.0, "TASK": 1.0, "LAK": 1.0}, {"member": "3.12% of the In sites (5.6×10²⁰ cm⁻³)", "note": "In HSE06, r²SCAN, TASK and LAK its effect on the Fermi level is uncertain.", "HSE06": 1.0, "r²SCAN": 1.0, "TASK": 1.0, "LAK": 1.0}, {"member": "3.7% of the In sites (6.6×10²⁰ cm⁻³)", "note": "In HSE06, r²SCAN, TASK and LAK its effect on the Fermi level is uncertain.", "HSE06": 1.0, "r²SCAN": 1.0, "TASK": 1.0, "LAK": 1.0}, {"member": "6.25% of the In sites (1.1×10²¹ cm⁻³)", "HSE06": 1.0, "r²SCAN": 1.0, "TASK": 1.0, "LAK": 1.0}], "agreement": {"margin": 0.15, "all methods": {"on_each_member's_sign": {"agree": 4, "disagree": 0}, "on_each_pair's_order": {"agree": 0, "disagree": 0, "too_close_to_tell": 6}}, "TASK against r²SCAN": {"on_each_member's_sign": {"agree": 4, "disagree": 0}, "on_each_pair's_order": {"agree": 0, "disagree": 0, "too_close_to_tell": 6}, "mean_difference": 0.0, "mean_absolute_difference_as_percent_of_the_mean_size": 0.0, "mean_absolute_difference_in_changes_between_members_as_percent_of_their_mean_size": null}, "LAK against r²SCAN": {"on_each_member's_sign": {"agree": 4, "disagree": 0}, "on_each_pair's_order": {"agree": 0, "disagree": 0, "too_close_to_tell": 6}, "mean_difference": 0.0, "mean_absolute_difference_as_percent_of_the_mean_size": 0.0, "mean_absolute_difference_in_changes_between_members_as_percent_of_their_mean_size": null}, "HSE06 against r²SCAN": {"on_each_member's_sign": {"agree": 3, "disagree": 0}, "on_each_pair's_order": {"agree": 0, "disagree": 0, "too_close_to_tell": 3}, "mean_difference": 0.0, "mean_absolute_difference_as_percent_of_the_mean_size": 0.0, "mean_absolute_difference_in_changes_between_members_as_percent_of_their_mean_size": null}}}, {"quantity": "the change in the gap between the host's band edges, at the undoped lattice, in eV", "methods_and_checks": ["Plane-wave PAW calculations in VASP 6.6.1 (our patched build) of ordered supercells with the undoped lattice, on r²SCAN's structures (with rVV10 in a layered host), with no spin–orbit coupling. Our own script unfolds their bands onto the host's. None of these functionals has the carriers' dynamical screening, which narrows a real doped crystal's gap, and only the hybrid has part of their exchange. The gap's narrowing by carriers missed our check: for Si in β-Ga₂O₃ and Zn in GaAs, HSE06 gave only about 12% of that inferred from measurements, and the meta-GGAs about 5%. For 11 isovalent dopants in tetrahedral hosts and In₂O₃, HSE06's change of gap, with the lattice free, always had the measured sign, and a median error of 0.02 eV, or 18% (15 to 34% in the meta-GGAs). It missed our check on the differences between one host's dopants. The array's shape matters. For 147 dopants in two shapes of cell, scaled to one concentration, r²SCAN's change of gap differed by a median of 0.012 eV (28% of it), and for one in ten by over 0.04 eV, or more than its own size. The edges are the host's own, at Γ and at Γ, and each is the mean of any states that the dopant splits, at one k-point of the cell. Its own states, a split-off one or another valley may lie further into the gap."], "members": [{"member": "1.56% of the In sites (2.8×10²⁰ cm⁻³)", "note": "In r²SCAN, TASK and LAK its effect on the Fermi level is uncertain.", "r²SCAN": -0.043, "TASK": -0.052, "LAK": -0.054}, {"member": "3.12% of the In sites (5.6×10²⁰ cm⁻³)", "note": "In HSE06, r²SCAN, TASK and LAK its effect on the Fermi level is uncertain.", "HSE06": -0.09, "r²SCAN": -0.064, "TASK": -0.078, "LAK": -0.081}, {"member": "3.7% of the In sites (6.6×10²⁰ cm⁻³)", "note": "In HSE06, r²SCAN, TASK and LAK its effect on the Fermi level is uncertain.", "HSE06": -0.159, "r²SCAN": -0.109, "TASK": -0.13, "LAK": -0.136}, {"member": "6.25% of the In sites (1.1×10²¹ cm⁻³)", "HSE06": -0.14, "r²SCAN": -0.098, "TASK": -0.121, "LAK": -0.123}], "agreement": {"margin": 0.01, "all methods": {"on_each_member's_sign": {"agree": 4, "disagree": 0}, "on_each_pair's_order": {"agree": 5, "disagree": 0, "too_close_to_tell": 1}}, "TASK against r²SCAN": {"on_each_member's_sign": {"agree": 4, "disagree": 0}, "on_each_pair's_order": {"agree": 5, "disagree": 0, "too_close_to_tell": 1}, "mean_difference": -0.0168, "mean_absolute_difference_as_percent_of_the_mean_size": 21.3, "mean_absolute_difference_in_changes_between_members_as_percent_of_their_mean_size": 21.1}, "LAK against r²SCAN": {"on_each_member's_sign": {"agree": 4, "disagree": 0}, "on_each_pair's_order": {"agree": 6, "disagree": 0}, "mean_difference": -0.02, "mean_absolute_difference_as_percent_of_the_mean_size": 25.5, "mean_absolute_difference_in_changes_between_members_as_percent_of_their_mean_size": 24.1}, "HSE06 against r²SCAN": {"on_each_member's_sign": {"agree": 3, "disagree": 0}, "on_each_pair's_order": {"agree": 3, "disagree": 0}, "mean_difference": -0.0393, "mean_absolute_difference_as_percent_of_the_mean_size": 43.5, "mean_absolute_difference_in_changes_between_members_as_percent_of_their_mean_size": 53.3}}}, {"quantity": "the Fermi level's depth into the conduction band, in eV", "methods_and_checks": ["Plane-wave PAW calculations in VASP 6.6.1 (our patched build) of ordered supercells with the undoped lattice, on r²SCAN's structures (with rVV10 in a layered host), with no spin–orbit coupling. Our own script unfolds their bands onto the host's. The rise of the absorption edge, or of the Fermi level over the valence edge, missed our check: for 10 donors in oxides and GaN, HSE06's was always above the measured one, by a median of 0.24 eV, or 82%, and the meta-GGAs' by 0.23 to 0.29 eV. It had the right order in 39 of the 41 pairs of one lab's samples that differ by over 0.05 eV. Between two shapes of cell, for 120 donors and acceptors in r²SCAN, the dopant's effect on the Fermi level differed by a median of 0.006 eV (2% of its depth), and for one in ten by over 0.04 eV (9%). Its effect on the mass differed by under 4% of the mass for nine in ten."], "members": [{"member": "1.56% of the In sites (2.8×10²⁰ cm⁻³)", "note": "In r²SCAN, TASK and LAK its effect on the Fermi level is uncertain.", "r²SCAN": 1.201, "TASK": 1.135, "LAK": 1.076}, {"member": "3.12% of the In sites (5.6×10²⁰ cm⁻³)", "note": "In HSE06, r²SCAN, TASK and LAK its effect on the Fermi level is uncertain.", "HSE06": 1.377, "r²SCAN": 1.315, "TASK": 1.256, "LAK": 1.185}, {"member": "3.7% of the In sites (6.6×10²⁰ cm⁻³)", "note": "In HSE06, r²SCAN, TASK and LAK its effect on the Fermi level is uncertain.", "HSE06": 1.434, "r²SCAN": 1.383, "TASK": 1.308, "LAK": 1.263}, {"member": "6.25% of the In sites (1.1×10²¹ cm⁻³)", "HSE06": 1.49, "r²SCAN": 1.421, "TASK": 1.369, "LAK": 1.28}], "agreement": {"margin": 0.03, "all methods": {"on_each_member's_sign": {"agree": 4, "disagree": 0}, "on_each_pair's_order": {"agree": 5, "disagree": 0, "too_close_to_tell": 1}}, "TASK against r²SCAN": {"on_each_member's_sign": {"agree": 4, "disagree": 0}, "on_each_pair's_order": {"agree": 6, "disagree": 0}, "mean_difference": -0.063, "mean_absolute_difference_as_percent_of_the_mean_size": 4.7, "mean_absolute_difference_in_changes_between_members_as_percent_of_their_mean_size": 10.4}, "LAK against r²SCAN": {"on_each_member's_sign": {"agree": 4, "disagree": 0}, "on_each_pair's_order": {"agree": 5, "disagree": 0, "too_close_to_tell": 1}, "mean_difference": -0.129, "mean_absolute_difference_as_percent_of_the_mean_size": 9.7, "mean_absolute_difference_in_changes_between_members_as_percent_of_their_mean_size": 9.3}, "HSE06 against r²SCAN": {"on_each_member's_sign": {"agree": 3, "disagree": 0}, "on_each_pair's_order": {"agree": 3, "disagree": 0}, "mean_difference": 0.0607, "mean_absolute_difference_as_percent_of_the_mean_size": 4.4, "mean_absolute_difference_in_changes_between_members_as_percent_of_their_mean_size": 17.0}}}, {"quantity": "the electrons' optical mass, in free electron masses", "methods_and_checks": ["Plane-wave PAW calculations in VASP 6.6.1 (our patched build) of ordered supercells with the undoped lattice, on r²SCAN's structures (with rVV10 in a layered host), with no spin–orbit coupling. Our own script unfolds their bands onto the host's. The masses missed our check against measured plasma energies: for 10 pairs of host and dopant, HSE06's median error was 32%, and the meta-GGAs' 19 to 34%. In HSE06, Mo in In₂O₃ got no mass, and counts as a miss. P in Ge was within 1%, Sn in In₂O₃ about 10% too light, C in GaAs 45% too heavy, and Nb in SrTiO₃ 65% too light. Two labs' masses for Al in ZnO themselves differ by a factor of 1.8. Between two shapes of cell, for 120 donors and acceptors in r²SCAN, the dopant's effect on the Fermi level differed by a median of 0.006 eV (2% of its depth), and for one in ten by over 0.04 eV (9%). Its effect on the mass differed by under 4% of the mass for nine in ten."], "members": [{"member": "1.56% of the In sites (2.8×10²⁰ cm⁻³)", "note": "In r²SCAN, TASK and LAK its effect on the Fermi level is uncertain.", "r²SCAN": 0.235, "TASK": 0.257, "LAK": 0.246}, {"member": "3.12% of the In sites (5.6×10²⁰ cm⁻³)", "note": "In HSE06, r²SCAN, TASK and LAK its effect on the Fermi level is uncertain.", "HSE06": 0.235, "r²SCAN": 0.245, "TASK": 0.271, "LAK": 0.261}, {"member": "3.7% of the In sites (6.6×10²⁰ cm⁻³)", "note": "In HSE06, r²SCAN, TASK and LAK its effect on the Fermi level is uncertain.", "HSE06": 0.244, "r²SCAN": 0.258, "TASK": 0.283, "LAK": 0.281}, {"member": "6.25% of the In sites (1.1×10²¹ cm⁻³)", "HSE06": 0.254, "r²SCAN": 0.264, "TASK": 0.279, "LAK": 0.279}], "agreement": {"margin": 0.02, "all methods": {"on_each_member's_sign": {"agree": 4, "disagree": 0}, "on_each_pair's_order": {"agree": 2, "disagree": 0, "too_close_to_tell": 4}}, "TASK against r²SCAN": {"on_each_member's_sign": {"agree": 4, "disagree": 0}, "on_each_pair's_order": {"agree": 2, "disagree": 0, "too_close_to_tell": 4}, "mean_difference": 0.022, "mean_absolute_difference_as_percent_of_the_mean_size": 8.8, "mean_absolute_difference_in_changes_between_members_as_percent_of_their_mean_size": null}, "LAK against r²SCAN": {"on_each_member's_sign": {"agree": 4, "disagree": 0}, "on_each_pair's_order": {"agree": 2, "disagree": 0, "too_close_to_tell": 4}, "mean_difference": 0.0163, "mean_absolute_difference_as_percent_of_the_mean_size": 6.5, "mean_absolute_difference_in_changes_between_members_as_percent_of_their_mean_size": null}, "HSE06 against r²SCAN": {"on_each_member's_sign": {"agree": 3, "disagree": 0}, "on_each_pair's_order": {"agree": 0, "disagree": 0, "too_close_to_tell": 3}, "mean_difference": -0.0113, "mean_absolute_difference_as_percent_of_the_mean_size": 4.4, "mean_absolute_difference_in_changes_between_members_as_percent_of_their_mean_size": null}}}, {"quantity": "the electrons' optical mass over that of the undoped host's rigid bands with as many, less one, in %", "methods_and_checks": ["Plane-wave PAW calculations in VASP 6.6.1 (our patched build) of ordered supercells with the undoped lattice, on r²SCAN's structures (with rVV10 in a layered host), with no spin–orbit coupling. Our own script unfolds their bands onto the host's. Between two shapes of cell, for 120 donors and acceptors in r²SCAN, the dopant's effect on the Fermi level differed by a median of 0.006 eV (2% of its depth), and for one in ten by over 0.04 eV (9%). Its effect on the mass differed by under 4% of the mass for nine in ten."], "members": [{"member": "1.56% of the In sites (2.8×10²⁰ cm⁻³)", "note": "In r²SCAN, TASK and LAK its effect on the Fermi level is uncertain.", "r²SCAN": 2.0, "TASK": 1.0, "LAK": 2.0}, {"member": "3.12% of the In sites (5.6×10²⁰ cm⁻³)", "note": "In HSE06, r²SCAN, TASK and LAK its effect on the Fermi level is uncertain.", "HSE06": 3.0, "r²SCAN": 4.0, "TASK": 4.0, "LAK": 5.0}, {"member": "3.7% of the In sites (6.6×10²⁰ cm⁻³)", "note": "In HSE06, r²SCAN, TASK and LAK its effect on the Fermi level is uncertain.", "HSE06": 5.0, "r²SCAN": 9.0, "TASK": 8.0, "LAK": 11.0}, {"member": "6.25% of the In sites (1.1×10²¹ cm⁻³)", "HSE06": 3.0, "r²SCAN": 4.0, "TASK": 3.0, "LAK": 4.0}], "agreement": {"margin": 8.0, "all methods": {"on_each_member's_sign": {"agree": 0, "disagree": 0, "too_close_to_tell": 4}, "on_each_pair's_order": {"agree": 0, "disagree": 0, "too_close_to_tell": 6}}, "TASK against r²SCAN": {"on_each_member's_sign": {"agree": 0, "disagree": 0, "too_close_to_tell": 4}, "on_each_pair's_order": {"agree": 0, "disagree": 0, "too_close_to_tell": 6}, "mean_difference": -0.75, "mean_absolute_difference_as_percent_of_the_mean_size": null, "mean_absolute_difference_in_changes_between_members_as_percent_of_their_mean_size": null}, "LAK against r²SCAN": {"on_each_member's_sign": {"agree": 1, "disagree": 0, "too_close_to_tell": 3}, "on_each_pair's_order": {"agree": 0, "disagree": 0, "too_close_to_tell": 6}, "mean_difference": 0.75, "mean_absolute_difference_as_percent_of_the_mean_size": null, "mean_absolute_difference_in_changes_between_members_as_percent_of_their_mean_size": null}, "HSE06 against r²SCAN": {"on_each_member's_sign": {"agree": 0, "disagree": 0, "too_close_to_tell": 3}, "on_each_pair's_order": {"agree": 0, "disagree": 0, "too_close_to_tell": 3}, "mean_difference": -2.0, "mean_absolute_difference_as_percent_of_the_mean_size": null, "mean_absolute_difference_in_changes_between_members_as_percent_of_their_mean_size": null}}}, {"quantity": "the rise of the vertical absorption edge with electrons, at the undoped lattice, in eV", "methods_and_checks": ["Plane-wave PAW calculations in VASP 6.6.1 (our patched build) of ordered supercells with the undoped lattice, on r²SCAN's structures (with rVV10 in a layered host), with no spin–orbit coupling. Our own script unfolds their bands onto the host's. None of these functionals has the carriers' dynamical screening, which narrows a real doped crystal's gap, and only the hybrid has part of their exchange. The rise of the absorption edge, or of the Fermi level over the valence edge, missed our check: for 10 donors in oxides and GaN, HSE06's was always above the measured one, by a median of 0.24 eV, or 82%, and the meta-GGAs' by 0.23 to 0.29 eV. It had the right order in 39 of the 41 pairs of one lab's samples that differ by over 0.05 eV."], "members": [{"member": "1.56% of the In sites (2.8×10²⁰ cm⁻³)", "note": "In r²SCAN, TASK and LAK its effect on the Fermi level is uncertain.", "r²SCAN": 1.221, "TASK": 1.156, "LAK": 1.087}, {"member": "3.12% of the In sites (5.6×10²⁰ cm⁻³)", "note": "In HSE06, r²SCAN, TASK and LAK its effect on the Fermi level is uncertain.", "HSE06": 1.373, "r²SCAN": 1.33, "TASK": 1.271, "LAK": 1.184}, {"member": "3.7% of the In sites (6.6×10²⁰ cm⁻³)", "note": "In HSE06, r²SCAN, TASK and LAK its effect on the Fermi level is uncertain.", "HSE06": 1.366, "r²SCAN": 1.357, "TASK": 1.275, "LAK": 1.211}, {"member": "6.25% of the In sites (1.1×10²¹ cm⁻³)", "HSE06": 1.459, "r²SCAN": 1.423, "TASK": 1.365, "LAK": 1.258}], "agreement": {"margin": 0.03, "all methods": {"on_each_member's_sign": {"agree": 4, "disagree": 0}, "on_each_pair's_order": {"agree": 5, "disagree": 0, "too_close_to_tell": 1}}, "TASK against r²SCAN": {"on_each_member's_sign": {"agree": 4, "disagree": 0}, "on_each_pair's_order": {"agree": 5, "disagree": 0, "too_close_to_tell": 1}, "mean_difference": -0.066, "mean_absolute_difference_as_percent_of_the_mean_size": 5.0, "mean_absolute_difference_in_changes_between_members_as_percent_of_their_mean_size": 12.3}, "LAK against r²SCAN": {"on_each_member's_sign": {"agree": 4, "disagree": 0}, "on_each_pair's_order": {"agree": 5, "disagree": 0, "too_close_to_tell": 1}, "mean_difference": -0.148, "mean_absolute_difference_as_percent_of_the_mean_size": 11.1, "mean_absolute_difference_in_changes_between_members_as_percent_of_their_mean_size": 14.7}, "HSE06 against r²SCAN": {"on_each_member's_sign": {"agree": 3, "disagree": 0}, "on_each_pair's_order": {"agree": 2, "disagree": 0, "too_close_to_tell": 1}, "mean_difference": 0.0293, "mean_absolute_difference_as_percent_of_the_mean_size": 2.1, "mean_absolute_difference_in_changes_between_members_as_percent_of_their_mean_size": 36.6}}}, {"quantity": "the change in the gap once the lattice is free, in eV", "methods_and_checks": ["Plane-wave PAW calculations in VASP 6.6.1 (our patched build) of ordered supercells with the undoped lattice, on r²SCAN's structures (with rVV10 in a layered host), with no spin–orbit coupling. Our own script unfolds their bands onto the host's. None of these functionals has the carriers' dynamical screening, which narrows a real doped crystal's gap, and only the hybrid has part of their exchange. The gap's narrowing by carriers missed our check: for Si in β-Ga₂O₃ and Zn in GaAs, HSE06 gave only about 12% of that inferred from measurements, and the meta-GGAs about 5%. For 11 isovalent dopants in tetrahedral hosts and In₂O₃, HSE06's change of gap, with the lattice free, always had the measured sign, and a median error of 0.02 eV, or 18% (15 to 34% in the meta-GGAs). It missed our check on the differences between one host's dopants. The array's shape matters. For 147 dopants in two shapes of cell, scaled to one concentration, r²SCAN's change of gap differed by a median of 0.012 eV (28% of it), and for one in ten by over 0.04 eV, or more than its own size. The edges are the host's own, at Γ and at Γ, and each is the mean of any states that the dopant splits, at one k-point of the cell. Its own states, a split-off one or another valley may lie further into the gap. To that is added the undoped host's change of gap, in r²SCAN, under the strain that would free the doped cell."], "members": [{"member": "3.12% of the In sites (5.6×10²⁰ cm⁻³)", "note": "In HSE06, r²SCAN, TASK and LAK its effect on the Fermi level is uncertain.", "HSE06": -0.068, "r²SCAN": -0.042, "TASK": -0.056, "LAK": -0.059}, {"member": "3.7% of the In sites (6.6×10²⁰ cm⁻³)", "note": "In HSE06, r²SCAN, TASK and LAK its effect on the Fermi level is uncertain.", "HSE06": -0.132, "r²SCAN": -0.082, "TASK": -0.103, "LAK": -0.11}, {"member": "6.25% of the In sites (1.1×10²¹ cm⁻³)", "HSE06": -0.096, "r²SCAN": -0.054, "TASK": -0.077, "LAK": -0.079}], "agreement": {"margin": 0.01, "all methods": {"on_each_member's_sign": {"agree": 3, "disagree": 0}, "on_each_pair's_order": {"agree": 3, "disagree": 0}}, "r²SCAN against HSE06": {"on_each_member's_sign": {"agree": 3, "disagree": 0}, "on_each_pair's_order": {"agree": 3, "disagree": 0}, "mean_difference": 0.0393, "mean_absolute_difference_as_percent_of_the_mean_size": 39.9, "mean_absolute_difference_in_changes_between_members_as_percent_of_their_mean_size": 37.5}, "TASK against HSE06": {"on_each_member's_sign": {"agree": 3, "disagree": 0}, "on_each_pair's_order": {"agree": 3, "disagree": 0}, "mean_difference": 0.02, "mean_absolute_difference_as_percent_of_the_mean_size": 20.3, "mean_absolute_difference_in_changes_between_members_as_percent_of_their_mean_size": 26.6}, "LAK against HSE06": {"on_each_member's_sign": {"agree": 3, "disagree": 0}, "on_each_pair's_order": {"agree": 3, "disagree": 0}, "mean_difference": 0.016, "mean_absolute_difference_as_percent_of_the_mean_size": 16.2, "mean_absolute_difference_in_changes_between_members_as_percent_of_their_mean_size": 20.3}}}, {"quantity": "the lattice's mean linear strain over the dopants' density, in Å³", "methods_and_checks": ["r²SCAN in VASP 6.6.1 (our patched build): the stress of an ordered supercell, relaxed at the undoped lattice, over the host's stiffness. Against measured lattices, for 17 dopants in Si, Ge, diamond, GaAs, GaSb and two oxides, the median error in the strain over the dopants' density was 0.25 Å³, or 9%, with every sign right, which passed our check. In those oxides, Nb's in SrTiO₃ was 1% too large, and Sn's in In₂O₃ 37% too small. It has no layered host. "], "members": [{"member": "3.12% of the In sites (5.6×10²⁰ cm⁻³)", "note": "In HSE06, r²SCAN, TASK and LAK its effect on the Fermi level is uncertain.", "r²SCAN": -2.39}, {"member": "3.7% of the In sites (6.6×10²⁰ cm⁻³)", "note": "In HSE06, r²SCAN, TASK and LAK its effect on the Fermi level is uncertain.", "r²SCAN": -2.47}, {"member": "6.25% of the In sites (1.1×10²¹ cm⁻³)", "r²SCAN": -2.41}]}]}